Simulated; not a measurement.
{"formula": "CaAl2(CO3)2(OH)4·4H2O", "space_group": "P-1", "property": "Bader charges", "method": {"name": "r²SCAN+rVV10, with Bader's analysis of the density", "program": "our DFT code", "known_error": "In our tests on over 100 crystals, our DFT code's and VASP's mean charges of an element differed by 0.01 e in the median, and by about 0.3 e at most, in perchlorates, where our DFT code's match a calculation with all the electrons."}, "notes": ["Sites are numbered by element in the order of the structure's list, and are given only where an element's atoms differ by 0.05 e or more.", "A Bader charge is not an oxidation state: in a salt it's usually smaller, and in an alloy it also counts how the atoms share the space.", "Our own script averages the atoms' charges, and gives any maximum of the density on a bond between two like atoms of a non-metal or metalloid to those atoms.", "The remaining notes are on the crystal's structure and ground state.", "The gap in r²SCAN+rVV10 is typically 20 to 30% too narrow, by our tests."], "values": {"mean_charges_e": {"Ca": 1.67, "Al": 2.6, "H": 0.64, "C": 2.38, "O": -1.38}, "charges_of_unlike_sites_e": {"O1": -1.38, "O2": -1.28, "O3": -1.38, "O4": -1.29, "O5": -1.5, "O6": -1.51, "O7": -1.26, "O8": -1.31, "O9": -1.49, "O10": -1.5, "O11": -1.31, "O12": -1.4, "O13": -1.26, "O14": -1.39}, "mean_basin_volumes_Å3": {"Ca": 11.6, "Al": 3.1, "H": 1.6, "C": 3.1, "O": 15.0}}, "structure": {"cell": {"a": 5.628, "b": 6.351, "c": 14.445, "alpha": 82.27, "beta": 84.13, "gamma": 85.4}, "sites": [["Ca", "2i", 0.1888, 0.391, 0.3956], ["Al", "2i", 0.0553, 0.305, 0.7986], ["Al", "2i", 0.4472, 0.6971, 0.2015], ["H", "2i", 0.0976, -0.0049, 0.3114], ["H", "2i", 0.1287, 0.9089, 0.6315], ["H", "2i", 0.0931, 0.827, 0.4492], ["H", "2i", 0.1491, 0.2523, 0.0396], ["H", "2i", 0.1832, 0.0139, 0.1688], ["H", "2i", 0.2188, 0.3911, 0.1804], ["H", "2i", 0.2637, 0.577, 0.8634], ["H", "2i", 0.3028, -0.0047, 0.8612], ["H", "2i", 0.3161, 0.712, 0.4929], ["H", "2i", 0.3653, 0.6941, 0.7196], ["H", "2i", 0.4107, 0.232, 0.071], ["H", "2i", 0.435, 0.9244, 0.7084], ["C", "2i", 0.2414, 0.7393, 0.0272], ["C", "2i", 0.3456, 0.3263, 0.62], ["O", "2i", 0.0274, 0.7259, 0.0693], ["O", "2i", 0.0449, 0.0637, 0.3692], ["O", "2i", 0.1337, 0.3493, 0.6629], ["O", "2i", 0.1428, 0.6992, 0.4911], ["O", "2i", 0.1731, 0.8874, 0.2171], ["O", "2i", 0.2068, 0.4962, 0.2255], ["O", "2i", 0.2402, 0.23, 0.0947], ["O", "2i", 0.2719, 0.7646, 0.9382], ["O", "2i", 0.2834, 0.5013, 0.8078], ["O", "2i", 0.3191, 0.1043, 0.8065], ["O", "2i", 0.3764, 0.2932, 0.5353], ["O", "2i", 0.4265, 0.727, 0.0736], ["O", "2i", 0.4315, 0.8067, 0.6714], ["O", "2i", 0.469, 0.6595, 0.3347]], "relaxed_in": "r²SCAN+rVV10", "starting_structure": "a measured one from the Crystallography Open Database"}, "ground_state": {"method": "r²SCAN+rVV10", "program": "our DFT code", "energy_above_hull_meV_per_atom": 0, "magnetic_order": "none"}, "notes_on_the_results": {"notes": ["The remaining notes are on the crystal's structure and ground state.", "Its volume ends 6% smaller than in the measured structure from which it began. The calculation leaves out thermal and zero-point expansion."]}, "run_times": {"this_property": ["Our DFT code, r²SCAN+rVV10 single point with Bader charges (62 atoms, 80 k-points): 32 s on 16 vCPUs (AMD EPYC)."]}}